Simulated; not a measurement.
{"formula": "Bi2WO4(TeO3)2", "space_group": "C2/c", "property": "point defect", "of": {"defect": "W vacancy"}, "method": {"name": "r²SCAN+rVV10 supercell at one k-point, searched from several starting structures in PBEsol, corrected for its size, and set against HSE06's band edges", "program": "VASP 6.6.1, with our DFT code for the band edges and the permittivity, and pydefect 0.10.1 for the correction"}, "notes": ["Charges from +4 to −6 were calculated, in a supercell of 90 atoms whose images lie 10.4 Å apart. There, at one mean-value k-point, away from Γ, VASP relaxed 86 defect structures with PBEsol, and then, with r²SCAN+rVV10, the best at each charge that the defect held. A relaxation stops, often at its first step in the second functional, once it is predicted to gain under 4 meV more in the first or 8 meV in the second, and that gain is counted. One that runs out of steps may have up to 50 meV left. The size correction (after Kumagai and Oba) uses a static permittivity of 17 to 32 by axis.", "The remaining notes are on the crystal's structure and ground state.", "Without spin–orbit coupling, a wide gap in r²SCAN+rVV10 of an oxide of Bi is typically within about 10% of the measured edge of absorption.", "With spin–orbit coupling a gap in r²SCAN+rVV10 is usually too narrow, so it needn't be nearer the real one than the gap without."], "caution": "Some of these results are doubtful; see the notes after them.", "values": {"host_band_gap_eV": 3.9, "stable_charges": null, "transition_levels": [{"charges": "+3/+2", "above_valence_band_eV": null, "below_conduction_band_eV": null}, {"charges": "+2/+1", "above_valence_band_eV": null, "below_conduction_band_eV": null}, {"charges": "+1/-2", "above_valence_band_eV": 1.34, "below_conduction_band_eV": 2.56}, {"charges": "-2/-6", "above_valence_band_eV": 1.81, "below_conduction_band_eV": 2.09}], "growth_for_these_energies": {"favours_the_defect": "most", "chemical_potentials_from_elements_at_0_K_eV": {"W": -6.15}, "in_equilibrium_with": ["O₂ gas at 1000 K and 1 bar", "solid BiTeO₄ from the Materials Project"]}, "opposite_growth": {"chemical_potentials_from_elements_at_0_K_eV": {"W": -4.27}, "in_equilibrium_with": ["elemental Te", "solid Bi₂WO₆ from the Materials Project", "solid Bi₂W₃O₁₀(TeO₃)₂ from the Materials Project"], "adds_to_formation_energy_eV": 1.88}, "unpaired_electrons": {"+3": 1, "+2": 0, "+1": 1, "-2": 0, "-6": 0}}, "structure": {"cell": {"a": 12.478, "b": 5.584, "c": 12.224, "beta": 91.19}, "sites": [["Bi", "8f", 0.0921, 0.2443, 0.0463], ["W", "4e", 0, 0.8142, 0.25], ["Te", "8f", 0.1928, 0.2682, 0.3581], ["O", "8f", 0.0021, 0.0961, 0.8998], ["O", "8f", 0.0761, 0.3942, 0.4383], ["O", "8f", 0.1101, 0.3849, 0.7409], ["O", "8f", 0.1156, 0.1096, 0.2453], ["O", "8f", 0.2186, -0.0024, 0.4499]], "relaxed_in": "r²SCAN+rVV10", "starting_structure": "a calculated one from the Materials Project"}, "ground_state": {"method": "r²SCAN+rVV10", "program": "our DFT code", "energy_above_hull_meV_per_atom": 0, "magnetic_order": "none"}, "notes_on_the_results": {"notes": ["Aligned by the mean electrostatic potential, HSE06's valence-band top lies 0.50 eV below r²SCAN+rVV10's, and its conduction-band bottom 0.35 eV above r²SCAN+rVV10's, whose gap is 3.06 eV with the supercell's settings. These values leave out spin–orbit coupling, which narrows the ground state's gap by 0.27 eV. Unless it is said below, a deep level stays put while those edges move, so its depth changes by that edge's shift.", "The level (+1/−2) takes more than one electron at once (negative U), and there the charge 0 lies 0.12 eV higher and −1 lies 0.29 eV higher. The level (−2/−6) takes more than one electron at once (negative U), and there the charge −3 lies 0.11 eV higher, −4 lies 0.17 eV higher and −5 lies 0.20 eV higher with its hole self-trapped (and its self-interaction taken out).", "At a charge of −6, one O atom nearby moves 1.1 Å away from the site, and then has 2 Te at 2.06 to 2.19 Å and 1 Bi at 2.38 Å, while one other O atom moves 1.1 Å away from the site. At a charge of −2, one O atom nearby moves 2.4 Å, into the empty site, and then has 1 O at 1.46 Å, while 2 other O atoms move 2.0 to 2.1 Å. At a charge of +1, with one unpaired electron and 96% of the atoms' spin on four O, one O atom nearby moves 1.4 Å, and then has 1 O at 1.31 Å, while 2 other O atoms move 0.7 to 1.0 Å, and 4 atoms have between them formed 2 O–O bonds of 1.24 to 1.31 Å. At a charge of +3, with one unpaired electron and 83% of the atoms' spin on two O, one O atom nearby moves 2.7 Å, into the empty site, and then has 1 Te at 1.85 Å and 1 Bi at 2.29 Å, while 2 other O atoms move 1.7 to 2.5 Å, and 3 atoms have between them formed 2 O–O bonds of 1.30 to 1.42 Å.", "At a charge of −4 it or the atoms near it can rearrange, but the best such structure that was found misses being stable by 0.17 eV where it comes nearest: one O atom nearby moves 1.5 Å away from the site, and then has 1 Te at 1.85 Å, while one other O atom moves 1.0 Å away from the site.", "At a charge of −2 the defect can capture an electron from the conduction-band bottom, which frees 1.98 eV. Its luminescence isn't settled, since with the atoms held the charge of −3 didn't stay on the defect, so these numbers are only for information. The atoms then rearrange, by 25.8 amu^½ Å in mass-weighted distance, and give 2.04 eV to phonons, which is more than that, so it gives off no light. Of that relaxation, 0.12 eV is the correction for the cell's size, mostly for the ions' polarisation beyond it. The motion and its forces are only those within the cell. An atom moves by 1.5 Å or more, so that distance is too long if a like site lies nearer. By the forces that set off that motion, the phonons' mean energy is 15 meV, and so the Huang–Rhys factor is 140. The two states' parabolas cross 0.00 eV up, which is the classical barrier to capture without light. Any error in HSE06's gap passes into these energies. This capture is at the level (−2/−3), 1.92 eV above the valence-band top and 1.98 eV below the conduction-band bottom. That isn't among the levels above, since the state at a charge of −3 misses being stable by 0.11 eV where it comes nearest. In that state, with one unpaired electron and 94% of the atoms' spin on two O, one O atom nearby moves 1.2 Å, and then has 1 O at 1.33 Å, while one other O atom moves 1.1 Å away from the site.", "At a charge of +4 at least one starting structure didn't settle, or rearranged the whole cell, and is left out. At a charge of −4 or above, the vacancy's holes can bond the anions around it in many ways. So further starting structures brought those anions together, or moved one towards the empty site. The most promising new structures, if any, were also relaxed in r²SCAN+rVV10, and count where it finds them clearly lower. A still lower one isn't ruled out. At a charge of −6 the correction for the cell's size is 2.7 eV. It takes the charge as a point, and hasn't been tested here at so high a charge, so what rests on that state is less sure than usual.", "These further numbers aren't settled. A state at a charge of +4 isn't counted, since this method can't put a further, loosely held hole on the same footing as the trapped first one. If it is counted, then by r²SCAN+rVV10's own states, at +4, +3, +2, +1, 0, −1, −2, −3, −4, −5 and −6, without the trapped one, (+4/+3) lies 0.17 eV above the valence-band top.", "The closed shell at a charge of +2 came out unstable beside a stable open one, from whose structure it wasn't started. So a lower form or spin of it may have been missed, and its energy and levels aren't settled.", "These numbers aren't settled, and are only for information. The charges that came out stable are +3, +1, −2 and −6. With the Fermi level at the valence-band top, the formation energy came out at 5.31 eV at a charge of +2. Counted from the valence-band top, the runs put the level (+3/+1) at 1.12 eV.", "With the Fermi level at the valence-band top, the formation energy is 14.70 eV at a charge of −5. By these runs that charge is never stable.", "O₂ is taken as no richer than at 1000 K and 1 bar, and all else is at 0 K. With the Fermi level less than 1.19 eV below the conduction-band bottom its energy is below zero, so it would form until it had pushed the Fermi level back.", "The size correction reaches 2.7 eV, so the energy at a charge of −4 and −6 is less sure. Its structure at a charge of +2 isn't described here, and may differ by bonds that are broken or made. Only the nearest neighbours are listed, so longer bonds may be left out. In such a compound of Bi and W, HSE06's gap may be too wide as well as too narrow, and the levels' depths err with it. The edges' error also passes into the formation energies of charged states, and of those with a shallow or localised carrier.", "The remaining notes are on the crystal's structure and ground state.", "The ground state's band edges weren't searched for again with spin–orbit coupling, so its gap with that may be too wide."], "on_the_method": {"known_error": "This sort of defect wasn't checked systematically, but donors' levels deeper than 0.1 eV were 0.4 eV from measured ones on average, and anion vacancies' 0.6 eV; formation energies were 0.5 eV off for Schottky and Frenkel pairs, nearly all in halides, and a like calculation of neutral oxygen vacancies was 0.8 eV off."}}, "run_times": {"this_property": ["Our DFT code, r²SCAN single point (30 atoms, 24 k-points): 17 s on 4 vCPUs (AMD EPYC).", "Our DFT code, r²SCAN single point (30 atoms, 108 k-points): 17 s on 16 vCPUs (AMD EPYC).", "Our DFT code, r²SCAN single point with band energies, 2 runs (30 atoms, 24 k-points): 10 s (bands at 44 k-points) and 10 s (bands at 12 k-points) on 16 vCPUs (AMD EPYC).", "Our DFT code, HSE06 single point with band energies (30 atoms, 24 k-points, bands at 1 k-point): 2.9 min on 16 vCPUs (AMD EPYC).", "Our DFT code, r²SCAN single point with band energies (30 atoms, 60 k-points, bands at 4 k-points): 19 s on 16 vCPUs (Intel Xeon).", "Our DFT code, r²SCAN DFPT Γ-point phonons, permittivity and Born charges with their ground state (30 atoms, 24 k-points, further k-points of its own for the field's response): 1.8 min on 16 vCPUs (Intel Xeon).", "pydefect, finite-size charge corrections, 101 runs: 2 to 4 s each on 4 vCPUs, summing to 4.2 min.", "Its runs, timed or not, include those on the perfect crystal, and any on an element, but not those behind its hull of competing phases."]}}